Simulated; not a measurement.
{"formula": "Bi2CuSbO6", "space_group": "P2_1/c", "property": "elastic stiffness", "method": {"name": "r²SCAN, from the stresses under strains of about 1% with the atoms relaxed, at 0 K", "program": "dft", "known_error": "In our tests of r²SCAN on semiconductors and insulators without moments, the bulk modulus was typically 6% from the measured one (167 crystals), and the shear modulus 4%, mostly too high (57)."}, "notes": ["The constants are the independent ones, in Voigt's notation, with x along a and y in the plane of a and b.", "The first three moduli are a polycrystal's, as Hill's means of Reuss's and Voigt's bounds, and they give the sound speeds and the Debye temperature. The hydrostatic bulk modulus is a single crystal's, in the limit of zero pressure. The minimum conductivity is Cahill's estimate of what vibrations alone would carry in the same solid fully disordered, at high temperature, and isn't the crystal's.", "An elastically stable crystal can still have unstable vibrations.", "The values leave out spin–orbit coupling.", "The remaining notes are on the crystal's structure and ground state.", "r²SCAN binds monovalent Cu in oxides too weakly against divalent Cu and the metal, by about 0.1 eV for each Cu atom in our test against measurement. So it makes Cu₂O unstable against CuO and Cu, though the real one is stable.", "r²SCAN puts Cu's and Ag's filled d levels too high, so such a compound's gap is typically 0.8 to 1.5 eV too narrow, and can close.", "With spin–orbit coupling a gap in r²SCAN is usually too narrow, so it needn't be nearer the real one than the gap without."], "caution": "Some of these results are doubtful; see the notes after them.", "values": {"bulk_modulus_GPa": 75.5, "shear_modulus_GPa": 37.9, "young_modulus_GPa": 97.5, "poisson_ratio": 0.28, "elastically_stable": true, "elastic_constants_GPa": {"C11": 77.0, "C12": 22.7, "C13": 66.4, "C22": 148, "C23": 99.3, "C33": 228, "C44": 54.8, "C55": 53.5, "C66": 20.4, "C15": 3.1, "C25": 5.7, "C35": 36.9, "C46": -5.7}, "density_g_per_cm3": 8.5, "hydrostatic_bulk_modulus_GPa": 58.7, "bulk_modulus_bounds_GPa": [58.7, 92.2], "shear_modulus_bounds_GPa": [32.5, 43.4], "universal_anisotropy_index": 2.3, "bulk_over_shear_modulus": 1.99, "young_moduli_along_x_y_z_GPa": [55.9, 101, 107], "linear_compressibilities_along_x_y_z_per_TPa": [13.0, 6.16, -2.07], "longitudinal_sound_speed_km_per_s": 3.85, "transverse_sound_speed_km_per_s": 2.11, "mean_sound_speed_km_per_s": 2.36, "debye_temperature_K": 293, "minimum_lattice_thermal_conductivity_W_per_m_K": 0.79}, "structure": {"cell": {"a": 5.828, "b": 6.482, "c": 9.003, "beta": 126.53}, "sites": [["Bi", "4e", 0.257, 0.0576, 0.756], ["Cu", "2a", 0, 0, 0], ["Sb", "2d", 0.5, 0, 0.5], ["O", "4e", 0.1549, 0.1194, 0.4582], ["O", "4e", 0.3316, 0.7179, 0.4405], ["O", "4e", 0.362, 0.0478, 0.2347]], "relaxed_in": "r²SCAN", "starting_structure": "a calculated one from the Alexandria database"}, "ground_state": {"method": "r²SCAN", "program": "dft", "energy_above_hull_meV_per_atom": 99, "magnetic_order": "none"}, "notes_on_the_results": {"notes": ["The crystal is so anisotropic that its polycrystal's bulk modulus, and what follows from that, is only a rough guide."]}, "run_times": {"this_property": ["r²SCAN relaxation in a fixed cell for the elastic constants, 9 runs (20 atoms, 72 k-points): from 8 s (1 step) to 32 s (6 steps) on 16 vCPUs, summing to 3.0 min."]}}